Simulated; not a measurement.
{"formula": "CaFe3(CO3)4", "space_group": "R3", "property": "a calculation that gave no result", "of": {"calculation": "a slab", "settings": {"faces": 3, "most_electrons": 3000, "hybrid_electrons": 1650, "states": true, "thickness": 12, "hybrid": true}, "face": "(1 1 -2 3)", "cut": "2 of 2"}, "method": {"name": "a slab, for the crystal as relaxed in r²SCAN+U (U = 2.5 eV on Fe)", "program": "dft"}, "notes": ["The remaining notes are on the crystal's structure and ground state.", "In our tests on oxides, the gap in r²SCAN with a U missed measured ones by 0.5 eV on average, and was about as often too wide as too narrow.", "r²SCAN+U can choose the wrong magnetic order, or give one to a crystal that really has none.", "With a U, an order of the d orbitals can distort a crystal far more than it really does."], "caution": "Some of these results are doubtful; see the notes after them.", "structure": {"cell": {"a": 9.598, "c": 7.982}, "sites": [["Ca", "3a", 0, 0, 0], ["Fe", "9b", 0.0066, 0.5422, 0.0175], ["C", "3a", 0, 0, 0.519], ["C", "9b", 0.1264, 0.3337, 0.8533], ["O", "9b", 0.0151, 0.6, 0.5403], ["O", "9b", 0.1288, 0.4531, 0.4991], ["O", "9b", 0.1346, 0.1331, 0.5192], ["O", "9b", 0.1405, 0.4733, 0.8568]], "relaxed_in": "r²SCAN+U (U = 2.5 eV on Fe)", "starting_structure": "a calculated one from the Alexandria database"}, "ground_state": {"method": "r²SCAN+U", "program": "dft", "energy_above_hull_meV_per_atom": 18, "magnetic_order": "antiferromagnetic"}, "notes_on_the_results": {"notes": ["Those differ slightly, which adds to the error of any difference between the runs, and can by itself fail a check.", "The slab of (1 1 -2 3) gave no values. A run needed more time or memory than it was given.", "The remaining notes are on the crystal's structure and ground state.", "The crystal's relaxation began in space group R32 with 20 atoms in the primitive cell, and didn't keep that symmetry."]}, "run_times": {"this_calculation": ["The learned potential PET-OMat, first guess at the structure, which DFT may not use (40 atoms): 14 s on 4 vCPUs (AMD EPYC).", "The learned potential PET-OMat, screening and relaxations of candidate slabs, 7 runs: from 12 s (at most 96 atoms) to 13 min (at most 200 atoms, 8 faces) on 16 vCPUs, summing to 42 min.", "r²SCAN+U single point, 7 runs (spin-polarised): from 32 s (40 atoms, 45 k-points) to 8.7 min (120 atoms, 12 k-points, cell with vacuum) on 16 vCPUs, summing to 24 min.", "r²SCAN+U single point, 3 runs (320 atoms, 4 k-points, spin-polarised, cell with vacuum): 15 to 22 min each on 32 vCPUs, summing to 56 min.", "r²SCAN+U single point, with its SCF unconverged (120 atoms, 12 k-points, spin-polarised, cell with vacuum): 53 min on 16 vCPUs (AMD EPYC).", "r²SCAN+U single point, with its SCF unconverged, 8 runs (spin-polarised, cell with vacuum): from 60 min (240 atoms, 4 k-points) to 6.0 h (320 atoms, 4 k-points) on 32 vCPUs, summing to 19 h.", "r²SCAN+U single point (120 atoms, 12 k-points, spin-polarised, cell with vacuum): 75 min on 32 vCPUs (Intel Xeon).", "r²SCAN+U single point, out of memory, 4 runs (spin-polarised, cell with vacuum): from 21 s (120 atoms, 54 k-points) to 61 s (320 atoms, 4 k-points) on 32 vCPUs, summing to 2.6 min.", "r²SCAN+U single point with band energies, 2 runs (40 atoms, bands at 1 k-point, spin-polarised): 24 s (24 k-points) and 27 s (12 k-points) on 16 vCPUs (Intel Xeon).", "HSE06 single point with band energies (40 atoms, 12 k-points, bands at 5 k-points, spin-polarised): 2.5 min on 16 vCPUs (AMD EPYC).", "Together these used 707 vCPU-hours."]}}